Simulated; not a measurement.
{"formula": "VPd9Ga2", "space_group": "P4/mmm", "property": "plasma frequency and Fermi velocity", "method": {"name": "r²SCAN", "program": "The DFT code and BoltzTraP2 26.3.1", "known_error": "In our tests on 28 metals, its plasma frequencies missed the measured ones by 13% in the median and were mostly too high, most of all in the magnets Fe and FeSn, at 1.7 and 2.6 times the measured."}, "notes": ["BoltzTraP2 interpolated the bands from 1014 irreducible k-points. The sums over the Fermi surface are at 300 K, without spin–orbit coupling. The plasma frequency is Drude's, unscreened. All electrons are taken to have one mean free path λ, which isn't calculated. Correlations that make electrons heavier are left out.", "These are the figures of the magnetic order that is given, and can change much with that order.", "The remaining notes are on the crystal's structure and ground state.", "r²SCAN can give a metal moments that are too large, or that the real one lacks, and can choose the wrong order."], "structure": {"cell": {"a": 3.875, "c": 11.654}, "sites": [["V", "1a", 0, 0, 0], ["Pd", "1c", 0.5, 0.5, 0], ["Pd", "2e", 0, 0.5, 0.5], ["Pd", "2h", 0.5, 0.5, 0.3313], ["Pd", "4i", 0, 0.5, 0.1631], ["Ga", "2g", 0, 0, 0.338]], "relaxed_in": "r²SCAN", "starting_structure": "a calculated one, made by putting other elements into a structure from the Materials Project or the Crystallography Open Database and relaxing it with the learned potential PET-OMat"}, "values": {"plasma_frequency_eV": 2.97, "rms_fermi_velocity_1e5_m_per_s": 2.67, "resistivity_times_mean_free_path_1e-16_ohm_m2": 16.4, "lowest_plasma_frequency_eV": 2.2, "highest_plasma_frequency_eV": 3.29, "resistivity_times_mean_free_path_along_best_axis_1e-16_ohm_m2": 13.6, "resistivity_times_mean_free_path_along_worst_axis_1e-16_ohm_m2": 27.3}, "ground_state": {"method": "r²SCAN", "program": "dft", "energy_above_hull_meV_per_atom": 18, "magnetic_order": "antiferromagnetic"}, "notes_on_the_results": {"notes": ["The plasma frequency is 3.29 eV in the ab plane and 2.20 along c, with a root mean square of 2.97. On their own k-mesh, these sums have 0.69 states per eV and atom at the Fermi level.", "The resistivity times λ is 13.6 × 10⁻¹⁶ Ω m² in the ab plane and 27.3 along c, with a harmonic mean of 16.4."]}, "run_times": {"this_property": ["r²SCAN single point with band energies, 18 runs (24 atoms, 294 k-points, spin-polarised): from 58 s (bands at 32 k-points) to 2.7 min (bands at 203 k-points) on 16 vCPUs (AMD EPYC), summing to 35 min.", "BoltzTraP2, band interpolation and Boltzmann transport, 5 runs (24 atoms, 28 bands): from 5 s (32 irreducible k-points) to 22 s (1,014 irreducible k-points) on 4 vCPUs (AMD EPYC), summing to 47 s.", "Together these used 9.5 vCPU-hours."]}}